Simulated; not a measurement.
{"formula": "ScNiRhCu", "space_group": "Pmmm", "property": "orbital make-up of the electronic states", "method": {"name": "r²SCAN, with Löwdin's projections of the states", "program": "our DFT code", "known_error": "In our tests on 61 crystals, our DFT code and VASP agreed within 0.05 eV on a centre and 1 point on a share nine times in ten, but another choice of orbitals often changes a share by 10 to 60% of itself, and typically moves a centre by 0.1 eV, or by 0.3 for an early metal's d and 0.7 for a metal's p."}, "notes": ["Our DFT code projects the states on free atoms' orbitals, made orthogonal by Löwdin's method, and our own script averages over energy, so counts and shares are approximate.", "A shell's centre is the mean energy of the middle 80% of its filled states, over all its element's atoms, and its marks are the means around their 10% and 90% points. Its count includes its share of the bonds, so a formally empty shell has one too.", "Energies are from the Fermi level, and states are counted down to −12 eV, or −17 for Sc 3d. A shell may have gaps between its marks, so its centre is a mean and needn't be a level. Weight in a distant band can pull a mark far out, and the centre too.", "Densities of states are of both spins, and are converged to about 5%, except beside narrow peaks and in dips. Those at the Fermi level are averaged over about 0.1 eV, so beside a steep edge they take in its tail.", "The rest of the states lies in shells that aren't named, such as most elements' outer s, or in no orbital, as between the atoms. Most metals' empty p shells aren't projected on, so their neighbours' counts and shares take in part of that weight.", "The d shell of Sc is wide enough to take in part of the neighbours' states, so its weight in the filled states and at the Fermi level can be too high."], "structure": {"cell": {"a": 3.638, "b": 3.81, "c": 3.91}, "sites": [["Sc", "1a", 0, 0, 0], ["Ni", "1d", 0.5, 0, 0.5], ["Rh", "1f", 0.5, 0.5, 0], ["Cu", "1g", 0, 0.5, 0.5]], "relaxed_in": "r²SCAN", "starting_structure": "a calculated one from the Alexandria database"}, "values": {"filled_shells": {"Sc 3d": {"electrons_per_atom": 2.0, "centre_eV": -2.47, "lower_mark_eV": -4.4, "upper_mark_eV": -0.6}, "Ni 3d": {"electrons_per_atom": 8.9, "centre_eV": -1.35, "lower_mark_eV": -3.0, "upper_mark_eV": -0.4}, "Rh 4d": {"electrons_per_atom": 8.5, "centre_eV": -2.33, "lower_mark_eV": -4.1, "upper_mark_eV": -0.6}, "Cu 3d": {"electrons_per_atom": 9.7, "centre_eV": -2.84, "lower_mark_eV": -3.8, "upper_mark_eV": -1.4}}, "states_at_the_fermi_level_per_eV_per_atom": 0.58, "mean_states_per_eV_per_atom_in_ranges_from_the_fermi_level": {"−1.5 to 0 eV": 1.76, "−0.3 to 0 eV": 1.13, "0 to 0.3 eV": 0.43, "0 to 1.5 eV": 0.23}, "shares_at_the_fermi_level_percent": {"Rh 4d": 29, "Ni 3d": 28, "Sc 3d": 14, "Cu 3d": 6, "the rest": 23}, "states_at_the_fermi_level_per_eV_per_atom_of_its_element": {"Sc 3d": 0.33, "Ni 3d": 0.64, "Rh 4d": 0.67, "Cu 3d": 0.15}}, "ground_state": {"method": "r²SCAN", "program": "our DFT code", "energy_above_hull_meV_per_atom": 56, "magnetic_order": "none"}, "notes_on_the_results": {"notes": ["Within 1.5 eV of the Fermi level the density of states, per eV and atom and averaged over about 0.1 eV, is highest (2.60) at −1.25 eV. Within 1.5 eV of the Fermi level it is lowest (0.062) at +0.85 eV."]}, "run_times": {"this_property": ["Our DFT code, r²SCAN single point with density of states (4 atoms, 810 k-points, 5,202-point k-mesh for the density of states): 39 s on 4 vCPUs (AMD EPYC)."]}}